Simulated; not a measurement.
{"formula": "Mg3RuPt12", "space_group": "P4/mmm", "property": "magnetic ground state among collinear orders", "method": {"name": "r²SCAN", "program": "dft", "known_error": "On metals with no moment on V to Ni or in an f shell in our tests, it told rightly whether a magnet has a net moment or is an antiferromagnet in 4 of 7, gave moments to 7 of 18 that have no magnetic order, and made weak magnets' moments several times too large. Its competing phases and elements may have used any of our builds. Put on one zero, their energies agreed within 0.13 meV per atom in nine of ten, but about one magnetic run in fifty ended in another state."}, "notes": ["The moments are spins alone, and a site's is that within a sphere whose radius is about 0.4 of its atom's shortest bond.", "A label such as Pt2 counts that element's sites, in the structure's order.", "The values with spin–orbit coupling rest on a further run, with no atom moved and the spins started along c. All the others leave it out.", "The magnetic orders were compared without spin–orbit coupling, which is strong on Ru, and can change which is lowest.", "r²SCAN can give a metal moments that are too large, or that the real one lacks, and can choose the wrong order."], "caution": "Some of these results are doubtful; see the notes after them.", "structure": {"cell": {"a": 3.92, "c": 15.762}, "sites": [["Mg", "1a", 0, 0, 0], ["Mg", "2g", 0, 0, 0.2482], ["Ru", "1b", 0, 0, 0.5], ["Pt", "1c", 0.5, 0.5, 0], ["Pt", "1d", 0.5, 0.5, 0.5], ["Pt", "2h", 0.5, 0.5, 0.2502], ["Pt", "4i", 0, 0.5, 0.1247], ["Pt", "4i", 0, 0.5, 0.3758]], "relaxed_in": "r²SCAN", "starting_structure": "a calculated one from the Alexandria database"}, "values": {"magnetic_order": "antiferromagnetic", "kind_of_order_is_decided_in_this_method": false, "net_moment_μB_per_formula_unit": 0.0, "site_moments_μB": {"Ru": [1.94, -1.94], "Pt2": [0.31, -0.31], "Pt3": [0.08, -0.08], "Pt5": [0.24, -0.24]}, "with_spin_orbit": {"sizes_of_spin_moments_μB": {"Ru": 1.87, "Pt": {"from": 0.0, "to": 0.3}}}, "without_it_on_the_same_k_points": {"sizes_of_spin_moments_μB": {"Ru": 2.01, "Pt": {"from": 0.0, "to": 0.33}}}, "list_of_orders": [{"order": "parallel spins", "energy_meV_per_magnetic_atom": 0}, {"order": "the ground state's order (spins opposed in none of the Ru–Ru pairs at 3.92 Å and all at 15.76 Å)", "energy_meV_per_magnetic_atom": 2.4}, {"order": "spins opposed in half of the Ru–Ru pairs at 3.92 Å and all at 15.76 Å", "energy_meV_per_magnetic_atom": 67}, {"order": "spins opposed in half of the Ru–Ru pairs at 3.92 Å and none at 15.76 Å", "energy_meV_per_magnetic_atom": 71}, {"order": "spins opposed in all of the Ru–Ru pairs at 3.92 Å and all at 15.76 Å (1.5 μB on Ru)", "energy_meV_per_magnetic_atom": 111}]}, "ground_state": {"method": "r²SCAN", "program": "dft", "energy_above_hull_meV_per_atom": 13}, "notes_on_the_results": {"notes": ["By their coarse meshes of k-points, the list's energies can be several meV off.", "The magnetic order is undecided, since the lowest states are too close to rank with confidence. One of them has a net moment of 3.2 μB per formula unit, and the values are for another. Spins are parallel out to 15.68 Å, and opposed in all of the Ru–Ru pairs at 15.76 Å and in none at 16.16 Å. The spins form alternating (001) layers, 15.8 Å apart.", "This is the lowest state found from nine collinear starts. The list's distances and energies, per Ru, are from rougher runs with fewer k-points, on the structure relaxed from parallel spins. With the full k-points, and relaxed only where that promised a gain, this state lies 3.0 meV per Ru below parallel spins. Relaxing this order promised next to no gain, so its structure is the one to which the parallel start relaxed. The list leaves out further states, from +72 up."]}}